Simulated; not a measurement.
{"formula": "La2Ni4Ge3Sb", "space_group": "P-4m2", "property": "Bader charges", "method": {"name": "r²SCAN, with Bader's analysis of the density", "program": "our DFT code", "known_error": "In our tests on over 100 crystals, our DFT code's and VASP's mean charges of an element differed by 0.01 e in the median, and by about 0.3 e at most, in perchlorates, where our DFT code's match a calculation with all the electrons."}, "notes": ["Sites are numbered by element in the order of the structure's list, and are given only where an element's atoms differ by 0.05 e or more.", "A Bader charge is not an oxidation state: in a salt it's usually smaller, and in an alloy it also counts how the atoms share the space.", "Our own script averages the atoms' charges, and gives any maximum of the density on a bond between two like atoms of a non-metal or metalloid to those atoms.", "Electrons between the atoms, as in an electride, count as an atom's unless the density has a maximum there.", "The values leave out spin–orbit coupling."], "values": {"mean_charges_e": {"La": 1.54, "Ni": -0.42, "Ge": -0.42, "Sb": -0.16}, "charges_of_unlike_sites_e": {"Ni1": -0.35, "Ni2": -0.35, "Ni3": -0.49, "Ge1": -0.26, "Ge2": -0.49}, "mean_basin_volumes_Å3": {"La": 20.9, "Ni": 14.8, "Ge": 18.7, "Sb": 21.6}}, "structure": {"cell": {"a": 4.271, "c": 9.798}, "sites": [["La", "2g", 0, 0.5, 0.2377], ["Ni", "1a", 0, 0, 0], ["Ni", "1b", 0.5, 0.5, 0], ["Ni", "2g", 0, 0.5, 0.6319], ["Ge", "1c", 0.5, 0.5, 0.5], ["Ge", "2g", 0, 0.5, 0.8799], ["Sb", "1d", 0, 0, 0.5]], "relaxed_in": "r²SCAN", "starting_structure": "a calculated one from the Alexandria database"}, "ground_state": {"method": "r²SCAN", "program": "our DFT code", "energy_above_hull_meV_per_atom": 65, "magnetic_order": "none"}, "run_times": {"this_property": ["Our DFT code, r²SCAN single point with Bader charges (10 atoms, 486 k-points): 57 s on 4 vCPUs (AMD EPYC)."]}}